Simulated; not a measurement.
{"formula": "Y2MgVO6", "space_group": "C2/m", "property": "electric field gradients and quadrupole couplings", "method": {"name": "r²SCAN+U (U = 1 eV on V)", "program": "dft", "known_error": "In our tests on 74 crystals, none a known magnet or with a U, 83 quadrupole couplings lay typically 10% from the measured ones, but small ones can be far off, and in four salts with nearly degenerate d orbitals Fe's Mössbauer splittings were mostly 1.6 to 3 times too large."}, "notes": ["The gradients are for atoms at rest. Vzz is the tensor's principal value of largest size. A coupling is the size of eQVzz/h, for the isotope's tabulated quadrupole moment Q (Stone, IAEA, INDC(NDS)-0833, 2021). A site's number counts its element's sites in the structure's order.", "The gradients are those of the magnetic state, whose order, uneven filling of the orbitals or slight distortion can give a site a gradient or an asymmetry that the structure's symmetry forbids. Where it makes a site's atoms differ, the largest is given. An NQR line leaves out the hyperfine field of that order, which would split it.", "The remaining notes are on the crystal's structure and ground state.", "r²SCAN+U can choose the wrong magnetic order, or give one to a crystal that really has none.", "A U can give moments to a compound with one d electron that really has none, as it does the metal SrVO₃, and VO₂, whose ions really pair."], "caution": "The crystal's structure or ground state is in some doubt; see the notes after the results.", "values": {"sites": {"Y": {"Vzz_1e21_V_per_m2": -7.88, "asymmetry": 0.48}, "Mg": {"Vzz_1e21_V_per_m2": 1.53, "asymmetry": 0.34, "isotope": "25Mg", "quadrupole_coupling_size_MHz": 7.36, "highest_NQR_line_MHz": 2.16}, "V": {"Vzz_1e21_V_per_m2": 7.32, "asymmetry": 0.13, "Vzz_axis": "towards a neighbouring O", "isotope": "51V", "quadrupole_coupling_size_MHz": 9.21, "highest_NQR_line_MHz": 1.97}, "O1": {"Vzz_1e21_V_per_m2": -1.72, "asymmetry": 0.15, "isotope": "17O", "quadrupole_coupling_size_MHz": 1.07, "highest_NQR_line_MHz": 0.318}, "O2": {"Vzz_1e21_V_per_m2": 1.63, "asymmetry": 0.43, "isotope": "17O", "quadrupole_coupling_size_MHz": 1.01, "highest_NQR_line_MHz": 0.293}}}, "structure": {"cell": {"a": 9.347, "b": 5.411, "c": 5.407, "beta": 125.19}, "sites": [["Y", "4i", 0.2503, 0, 0.7779], ["Mg", "2a", 0, 0, 0], ["V", "2d", 0, 0.5, 0.5], ["O", "4i", 0.2658, 0, 0.3783], ["O", "8j", 0.065, 0.2533, 0.8106]], "relaxed_in": "r²SCAN+U (U = 1 eV on V)", "starting_structure": "a calculated one from the Alexandria database"}, "ground_state": {"method": "r²SCAN+U", "program": "dft", "energy_above_hull_meV_per_atom": 58, "magnetic_order": "antiferromagnetic"}, "notes_on_the_results": {"notes": ["By Löwdin's projections, V's d orbitals hold 3.16 electrons, and dxy + dx²−y² − (dxz + dyz)/2 − dz² is +0.63, with z along the axis of Vzz. These counts move charge from anions to cations, so they compare only between sites with like neighbours, and to about 0.03 electron. A positive imbalance makes Vzz more positive, but uneven p orbitals, which aren't counted, often outweigh it.", "The remaining notes are on the crystal's structure and ground state.", "The electrons with a U may settle in several states, and this is the lowest that a search found in this cell."]}, "run_times": {"this_property": ["r²SCAN+U single point with electric field gradients (20 atoms, 192 k-points, spin-polarised): 40 s on 16 vCPUs (AMD EPYC).", "r²SCAN+U single point (20 atoms, 192 k-points, spin-polarised): 40 s on 16 vCPUs (AMD EPYC).", "Together these used 21 vCPU-minutes."]}}